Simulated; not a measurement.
{"material": "rutile TiO₂ with 1 Mg for Ti and 2 Sb for Ti in 16 formula units, in the lowest arrangement found, stress-free", "wanted": "its permittivity, soft modes and gap, as a capacitor's dielectric", "series": ["rutile TiO₂ with 1 Mg for Ti in 16 formula units, made neutral, in the lowest arrangement found, stress-free: what makes it neutral changes", "rutile TiO₂ with 1 Mg for Ti and 2 M for Ti in 16 formula units, in the lowest arrangement found, stress-free: M changes", "rutile TiO₂ with n times 1 Mg for Ti and 2 Sb for Ti, in the lowest arrangement found, stress-free: the share changes", "rutile TiO₂ with 1 M for Ti and 2 Sb for Ti in 16 formula units, in the lowest arrangement found, stress-free: M changes"], "method": "Plane-wave PAW DFT in VASP 6.6.1 (a patched build, r10), at 0 K and without spin, in a neutral periodic cell, Ti₁₃MgSb₂O₃₂. It has a cutoff of 600 eV, mostly the GW potentials, a correction for Pulay stress, and 8 k-points, moved a quarter of a step off Γ. The learned potential PET-MAD relaxed all 27 distinct arrangements of the added and missing atoms. It then searched for distortions from 201 shaken starts, and PBEsol relaxed its lowest 7 minima and went on from the lowest. The arrangements had two searches, of which the second and longer favoured symmetric ones, and replaced the first only if PBEsol put it 3 meV per formula unit lower. Each functional relaxed the atoms and the lattice itself, and went on downhill wherever a vibration at Γ was unstable, alone or with a strain, whose stiffness was taken from the learned potential. So only distortions with this cell's period were tried. Force constants are by central differences: along all 141 directions in PBEsol, and along the soft and polar ones (19 in r²SCAN+rVV10 and 16 in the LDA) in the others, with PBEsol's between the rest. Optical permittivities and Born charges are by perturbation theory, which VASP doesn't have for meta-GGAs. So each permittivity that is labelled r²SCAN+rVV10 has that functional's structure and forces, but PBEsol's optical part and Born charges on that structure. For fields of 1 MV/cm, the atoms are relaxed at fixed strain under the field's forces on their zero-field Born charges, with the symmetry that the field leaves. Gaps are on a finer mesh through Γ. A hybrid's is for the r²SCAN+rVV10 structure, as PBEsol's gap there plus the hybrid's change from it on a coarse mesh. The dielectric-dependent hybrid is PBE0 with its share of exact exchange set to 1 over PBEsol's mean optical permittivity there.", "definitions": "Permittivities are relative and at fixed strain, for one domain with classical ions at 0 K, and have no part from moving walls, hopping defects or carriers. a, b and c are the conventional axes of the ideal rutile structure, as this cell deforms them. Where it shears them, values along a, b and c are along the three perpendicular directions that lie nearest to them. A mean is a third of the trace. A numerical range is for every force constant being 0.1 eV/Å² stiffer or softer, and a permittivity is given as over a value where a direction that carries a dipole is too flat to resolve. The permittivity between two fields is the change in electric displacement over the change in field, each applied to the relaxed cell. An axis's soft mode is the lowest transverse vibration that gives at least a tenth of the ions' permittivity along it, or else the one that gives most. Where several give about a tenth, a slight change in the forces can change which that is. A negative frequency is an imaginary one. A polar distortion is one that allows a polarisation which the ions on their ideal sites wouldn't, and may be only a dopant's off-centring. Shifts are from the nearest ideal sites, less the anions' mean shift. Their polarisation has no part from the electrons, and includes that of the atoms that move around a dopant or vacancy, which isn't ferroelectricity. Space groups hold within 0.012 Å, and coordinations are Hoppe's effective ones. A cell's framework is the bonds of the cations on Ti's sites, up to 1.3 times each one's mean length. The cell counts as its phase while it keeps most of the ideal framework's bonds, gains few others, and keeps roughly its shape, so it may be tilted, distorted, or rebuilt around a dopant.", "known_errors": ["Against measurements, where the first method is judged by marks that were set beforehand. In these checks alone, a cell with any polar distortion counts as having a 1/ε of 0, since none of the measured crystals is ferroelectric.", "1/ε of rutile, anatase, SnO₂ and GeO₂ at room temperature, in r²SCAN+rVV10, PBEsol and the LDA: 7 values are off by a mean 27%, 31% and 21%, or with signs −23%, −31% and −19% (mark 20%). That misses.", "1/ε of rutile, titanates and BaZrO₃ under 50 K, in r²SCAN+rVV10, PBEsol and the LDA: 6 values are off by a mean 32%, 49% and 31%, or with signs −27%, −49% and −2.7% (mark 20%). That misses.", "1/ε between undoped oxides or their axes, in r²SCAN+rVV10, PBEsol and the LDA: 20 changes are off by 23%, 24% and 26% of their mean size (mark 50%); the sign is right in 20, 20 and 20 of 20 (mark 80%). That passes. Scored again afterwards, with each polar cell's own permittivity: 20 changes are off by 24%, 26% and 26% of their mean size; the sign is right in 20, 19 and 20 of 20.", "1/ε with doping or alloying, in rutile, perovskites and MgO, where Al in rutile has only a sign, in r²SCAN+rVV10, PBEsol and the LDA: 7 changes are off by 132%, 122% and 136% of their mean size (mark 50%); the sign is right in 8, 5 and 7 of 10 (mark 80%). That misses. Scored again afterwards, with each polar cell's own permittivity: 7 changes are off by 62%, 72% and 63% of their mean size; the sign is right in 8, 6 and 7 of 10.", "SrTiO₃'s permittivity between ±1 MV/cm at room temperature, from a fit that is probably extrapolated, and which of two directions in rutile a field lowers more, in r²SCAN+rVV10, PBEsol and the LDA: 1 value is off by 39%, 54% and 17%, or with signs 39%, 54% and 17% (mark 30%); the sign is right in 1, 1 and 1 of 1 (mark 100%). That misses.", "Undoped oxides' soft modes at room temperature, in r²SCAN+rVV10, PBEsol and the LDA: 11 values are off by a mean 17%, 27% and 15%, or with signs −14%, −27% and −9% (mark 15%). That misses.", "Undoped oxides' lattice constants at room temperature, in r²SCAN+rVV10, PBEsol and the LDA: 12 values are off by a mean 0.2%, 0.3% and 1.2%, or with signs −0.2%, −0.3% and −1.2% (mark 0.5%). That passes.", "Undoped oxides' optical permittivity, which for the first method is PBEsol's on its structure, in r²SCAN+rVV10, PBEsol and the LDA: 7 values are off by a mean 15%, 16% and 15%, or with signs 15%, 16% and 15% (mark 10%). That misses.", "Undoped oxides' gaps, mostly optical ones, in HSE06, the dielectric-dependent hybrid, r²SCAN+rVV10, PBEsol and the LDA: 18 values are off by a mean 8%, 6%, 29%, 42% and 40%, or with signs −2.6%, 3.0%, −29%, −42% and −40% (mark 10%); 11 changes are off by 38%, 20%, 38%, 48% and 43% of their mean size (mark 50%); the sign is right in 10, 11, 10, 9 and 10 of 11 (mark 80%). That passes.", "Undoped rutile TiO₂ is much too soft here. Its permittivity in r²SCAN+rVV10 is about 270 along a and 440 along c, against a measured 90 and 167 at room temperature, and 115 and 251 at 4 K (Samara and Peercy). So it probably turns polar too readily with strain or dopants. In PBEsol even the stress-free crystal distorts, by its vibration at (½, ½, ¼), which the real one doesn't.", "A ferroelectric cell's permittivity is that of one frozen domain. So a dopant or strain that makes it more polar can lower it here, and yet raise it at room temperature, by bringing the Curie point nearer. No such permittivity has a check against measurements.", "A finer k-mesh moved a soft mode's force constant by up to 0.1 eV/Å² in rutile, anatase and SrTiO₃, which is about 3% of a permittivity of 100, and 30% of one of 1,000. Equivalent axes can differ by as much. Four cases were repeated whole on finer meshes, which moved their gaps by under 1%.", "In the first 63 repeats in Quantum ESPRESSO, with other potentials, PBEsol's 1/ε differed by a median 3%. Soft crystals differed more: KTaO₃'s permittivity was about 330 here and 2,500 there, and BaO's 109 and 75.", "A doped cell is one arrangement, and not an average over them. So the arrangement, and the cell's shape, can decide the sign of a change, and of a trend with the share.", "The learned potential slightly favours polar forms. Of the first 135 cells that were searched again from another seed, two ended lower, by 1 and 4 meV per formula unit. "], "doubts": ["Some of these results are doubtful; see the notes after them."], "mean_static_permittivity": {"PBEsol": 274, "LDA": 520}, "principal_static_permittivities": {"PBEsol": [102, 111, 610], "LDA": [476, 530, 560]}, "optical_permittivity_along_a_b_c": {"PBEsol": [6.34, 6.31, 7.63], "LDA": [6.5, 6.5, 7.72]}, "along c (the most polarisable axis in PBEsol)": {"static_permittivity's_numerical_range": {"PBEsol": [479, 850], "LDA": [395, 610]}, "permittivity_between_fields_of_±1_MV_per_cm": {"PBEsol": 303, "LDA": 215}, "polarisation_gained_in_each_field_uC_per_cm2": {"PBEsol": [25.19, 28.25], "LDA": [18.03, 19.94]}, "energy_stored_in_each_field_J_per_cm3": {"PBEsol": [6.66, 8.1], "LDA": [6.9, 7.61]}}, "its_share_of_the_ions'_permittivity": {"PBEsol": [0.17, 0.22, 0.81], "LDA": [0.43, 0.43, 0.72]}, "the_cell's_lowest_and_highest_optical_vibration_per_cm": {"PBEsol": [46, 812]}, "gap_eV": {"PBEsol": 1.89, "LDA": 1.8, "HSE06": 3.41, "dielectric-dependent hybrid": 3.17}, "dielectric-dependent_hybrid's_share_of_exact_exchange": 0.145, "space_group": {"r²SCAN+rVV10": "Cm, with a polar distortion", "PBEsol": "P1, with a polar distortion", "LDA": "Fmm2, barely polar"}, "a_b_c_A": {"PBEsol": [4.617, 4.621, 2.972], "LDA": [4.574, 4.574, 2.949]}, "angles_deg": {"PBEsol": [90.0, 90.0, 90.2], "LDA": [90.0, 90.0, 90.1]}, "volume_per_formula_unit_A3": {"PBEsol": 31.7, "LDA": 30.85}, "mean_polar_shift_of_Ti_along_a_b_c_A": {"PBEsol": [0.003, -0.054, 0.0], "LDA": [0.0, 0.0, -0.003]}, "polarisation_of_the_ions'_shifts_by_formal_charges_uC_per_cm2": {"PBEsol": 8.8, "LDA": 0.5}, "saddles_that_it_left": {"PBEsol": ["Cm, with a vibration of 41i per cm, for a gain of 0.16 meV per formula unit"]}, "changes": {"from": "rutile TiO₂, stress-free", "1000 over the mean static permittivity": {"PBEsol": 1.5, "LDA": -2.2, "methods_agree_on_the_sign": "no", "note": "In r²SCAN+rVV10 this change is only an estimate, since a direction in this cell is too flat to resolve. With a force constant of 0.02 eV/Å² there, 1000 over that cell's permittivity is 0.4, but it could be from 0 to 1.2."}, "the permittivity between fields of ±1 MV/cm along the most polarisable axis": {"PBEsol": -112.0, "LDA": -57.0, "methods_agree_on_the_sign": "yes"}, "the gap, in eV": {"PBEsol": 0.02, "LDA": -0.04, "HSE06": 0.01, "dielectric-dependent hybrid": 0.17, "methods_agree_on_the_sign": "no"}}, "notes_on_the_results": {"doubts": ["In r²SCAN+rVV10, PBEsol and the LDA a vibration that carries a dipole is so soft that the static permittivity along c (the most polarisable axis in PBEsol) is uncertain by more than 20%.", "The cell has a polar distortion in r²SCAN+rVV10 and PBEsol but not in the LDA, so their static permittivities may lie on opposite sides of a polar instability.", "In r²SCAN+rVV10 and PBEsol the cell is polar, so its permittivity may be a frozen ferroelectric's, and far from that at room temperature.", "In r²SCAN+rVV10 a vibration is so flat that the space group, and the directions of any tilts or polarisation, aren't settled."]}, "run_times": ["a search with the learned potential PET-MAD, 3 runs (48 atoms): 212 to 358 s each on 16 vCPUs (AMD EPYC, Intel Xeon).", "a search with the learned potential PET-MAD, 3 runs (48 atoms): 182 to 475 s each on 32 vCPUs (AMD EPYC, Intel Xeon).", "PBEsol relaxation in VASP, 28 runs (48 atoms): 97 to 1,350 s each on 32 vCPUs (AMD EPYC, Intel Xeon).", "PBEsol forces on displaced atoms in VASP, 44 runs (48 atoms): 1,261 to 2,810 s each on 32 vCPUs (AMD EPYC, Intel Xeon).", "r²SCAN+rVV10 relaxation in VASP, 6 runs (48 atoms): 602 to 2,404 s each on 32 vCPUs (AMD EPYC, Intel Xeon).", "PBEsol permittivity and Born charges by perturbation theory in VASP, 3 runs (48 atoms): 3,131 to 4,039 s each on 32 vCPUs (AMD EPYC).", "r²SCAN+rVV10 forces on displaced atoms in VASP, 11 runs (48 atoms): 1,262 to 2,265 s each on 32 vCPUs (AMD EPYC, Intel Xeon).", "r²SCAN+rVV10 relaxation under constant forces in VASP, 6 runs (48 atoms): 1,718 to 2,541 s each on 32 vCPUs (AMD EPYC, Intel Xeon).", "r²SCAN+rVV10 levels on a fine mesh in VASP (48 atoms): 1,008 s on 32 vCPUs (AMD EPYC).", "PBEsol relaxation under constant forces in VASP, 4 runs (48 atoms): 539 to 1,326 s each on 32 vCPUs (AMD EPYC).", "PBEsol levels on a fine mesh in VASP, 4 runs (48 atoms): 640 to 1,122 s each on 32 vCPUs (AMD EPYC).", "LDA relaxation in VASP, 3 runs (48 atoms): 131 to 1,183 s each on 32 vCPUs (AMD EPYC).", "LDA forces on displaced atoms in VASP, 4 runs (48 atoms): 239 to 2,506 s each on 32 vCPUs (AMD EPYC).", "LDA permittivity and Born charges by perturbation theory in VASP (48 atoms): 2,765 s on 32 vCPUs (AMD EPYC).", "LDA relaxation under constant forces in VASP, 2 runs (48 atoms): 611 to 1,084 s each on 32 vCPUs (AMD EPYC, Intel Xeon).", "LDA levels on a fine mesh in VASP (48 atoms): 894 s on 32 vCPUs (AMD EPYC).", "HSE06 single point in VASP, 3 runs (48 atoms): 1,157 to 2,292 s each on 32 vCPUs (AMD EPYC).", "dielectric-dependent hybrid single point in VASP (48 atoms): 1,618 s on 32 vCPUs (AMD EPYC)."]}